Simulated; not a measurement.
{"formula": "SrLaPt2", "space_group": "Amm2", "property": "optical response and colour of a metal", "method": {"name": "r²SCAN", "program": "dft", "known_error": "In our tests on 21 metals, its reflectance near 633 nm missed the measured one by 4 percentage points in the median, but by 19 to 28 in copper, TiN and AuAl₂, and in an earlier test by 38 in VN."}, "notes": ["The spectrum is that of independent particles, without local fields or spin–orbit coupling. The free electrons' damping isn't calculated, but taken as 0.1 eV. The transitions between bands are smeared by 0.1 eV, and their lifetimes, which would smooth peaks and dips, are left out.", "A reflectance is a flat surface's at normal incidence, and the colour is that of its mirror reflection in daylight. They and ε are means over polarisations. The film is free-standing and has that mean ε, and the sunlight is AM1.5G. The sphere is far smaller than the wavelength, and a value for a range is a mean over photon energy.", "r²SCAN misplaces the f levels of La, so the transitions from or to them are unreliable.", "The lowest plasmon is taken as the first energy at which ε₁ rises through zero with an ε₂ under 2, or under 5 if that zero is sharp. The strongest peak of energy loss can lie far higher. Over 8 eV ε₁ often grazes zero, so the plasmon can be many eV wide, and another zero could have counted. Its energy hasn't been tested against measurement."], "structure": {"cell": {"a": 4.503, "b": 4.063, "c": 11.231}, "sites": [["Sr", "2a", 0, 0, 0], ["La", "2b", 0.5, 0, 0.2744], ["Pt", "2a", 0, 0, 0.7246], ["Pt", "2b", 0.5, 0, 0.5597]], "relaxed_in": "r²SCAN", "starting_structure": "a calculated one from the Alexandria database"}, "values": {"unscreened_plasma_energy_of_free_electrons_eV": 4.14, "least_unscreened_plasma_energy_over_polarisations_eV": 3.6, "polarisation_of_plasmon_and_onset": "along a", "lowest_plasmon_eV": 10.52, "interband_onset_eV": null, "reflectance_percent": {"450 nm": 49, "550 nm": 45, "633 nm": 43, "650 nm": 43}, "permittivity_at_633_nm": {"ε1": 6.9, "ε2": 15}, "interband_ε2": {"0.5 eV": 28, "0.75 eV": 15, "1 eV": 9.3, "1.25 eV": 7.6, "1.5 eV": 10, "2 eV": 15, "3 eV": 15, "5 eV": 7.3}, "colour_CIELAB": {"L*": 73, "a*": 0, "b*": -3, "C*": 3}, "sunlight_absorbed_by_an_opaque_piece_percent": 52, "daylight_through_a_10_nm_film_percent": 28, "width_of_hyperbolic_range_eV": 0.0, "absorption_of_a_small_sphere_in_water_um2_per_um3": {"400 to 700 nm": 13, "700 to 1350 nm": 8.4}, "mean_interband_ε2_from_800_to_2500_nm": 13}, "ground_state": {"method": "r²SCAN", "program": "dft", "energy_above_hull_meV_per_atom": 34, "magnetic_order": "none"}, "notes_on_the_results": {"notes": ["The free electrons' plasma energy is 4.14 eV (4.5 along a, 4.3 along b and 3.6 along c). The plasmon is given for light polarised along a, where the crystal conducts best. That polarisation's ε₁ first rises through zero at 1.11 eV, but with an ε₂ of 10 that is too damped to count as a plasmon. The lowest zero that is sharp, or has little loss, is the plasmon at 10.52 eV. By axis, the lowest plasmons are: none under 8 eV (a zero at 1.11 eV is too damped) along a, 1.24 eV along b and none under 8 eV (a zero at 1.02 eV is too damped) along c.", "Up to 8 eV, the mean ε₂ of the transitions between bands has local peaks of 29 at 0.5 eV and 16 at 2.7 eV. For light polarised along a, the ε₂ of the transitions between bands is already over 1 at 0.3 eV, the lowest energy that is looked at, so no onset is given. A clear window, in which it stays under 1 just above the plasmon, is looked for only where the plasmon lies under 5 eV.", "At 633 nm, by axis, ε is 2.7 + 22i along a, 8.6 + 9.6i along b and 9.4 + 13i along c. Depending on the polarisation, it reflects 53% along a, 36% along b and 40% along c, a contrast of 17 points.", "Between 0.5 and 5 eV, a small sphere of it in water absorbs with its most prominent peak at 1.16 eV, where its cross-section for each volume is 15 μm² per μm³ and ε is −3.0 + 4.2i for the polarisation that absorbs most. By 5 eV that cross-section has risen further, to 73. The sphere's plasmon needs ε₁ near −3.5 and a small ε₂.", "From 2.47 eV to 4.02 eV, ε₁ is negative for one polarisation and positive for another, and that is the widest of several such stretches. But to count as hyperbolic it has to be larger in size than ε₂ in both, and no such range is 0.05 eV wide. Within that stretch it comes nearest at 2.90 eV, where ε is −4.5 + 16i along a, 3.7 + 14i along b and 3.3 + 18i along c.", "The remaining notes are on the crystal's structure and ground state.", "The crystal lies 34 meV per atom above another structure of this formula, one built by analogy with a form of SrLaGa₂, in space group P2_1/m."]}, "run_times": {"this_property": ["r²SCAN single point with independent-particle optics (4 atoms, 576 k-points, 56 empty bands, k·p interpolation between the k-points): 7.4 min on 4 vCPUs (AMD EPYC)."]}}